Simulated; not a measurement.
{"formula": "NiRhSn2", "space_group": "Pmc2_1", "property": "Mössbauer parameters", "of": {"nucleus": "119Sn"}, "method": {"name": "r²SCAN", "program": "dft", "known_error": "In our tests its isomer shifts missed 27 measured ones by 0.12 mm/s on average, and its splittings were typically a quarter off, and too large for tin(II)."}, "notes": ["The parameters are for atoms at rest. Velocities are for the γ ray of 23.87 keV. The splitting has the sign of eQVzz, for the excited level's tabulated quadrupole moment Q of −132 mb (Stone, IAEA, INDC(NDS)-0833, 2021). A site's number counts its element's sites in the structure's order.", "The isomer shift is against CaSnO₃ or SnO₂, from the density at the nucleus by a straight line that is fitted to the measured shifts of 27 sites. How well it ranks similar crystals hasn't been tested.", "Spin–orbit coupling is left out, which can move the gradients at and beside Sn. In our tests it moved some heavy elements' by next to nothing, and Bi's in Bi₂Se₃ by over half.", "Where the asymmetry is near 1, the signs and Vzz's axis say little."], "caution": "The crystal's structure or ground state is in some doubt; see the notes after the results.", "structure": {"cell": {"a": 3.86, "b": 6.378, "c": 5.755}, "sites": [["Ni", "2a", 0, 0.047, 0], ["Rh", "2b", 0.5, 0.4555, 0.0163], ["Sn", "2a", 0, 0.3328, 0.3076], ["Sn", "2b", 0.5, 0.1516, 0.7104]], "relaxed_in": "r²SCAN", "starting_structure": "a calculated one from the Open Quantum Materials Database"}, "values": {"sites": {"Sn1": {"isomer_shift_mm_per_s": 1.76, "quadrupole_splitting_mm_per_s": -0.74, "Vzz_1e21_V_per_m2": 8.95, "asymmetry": 0.07, "Vzz_axis": "at 85° to its shortest bond (to Ni)"}, "Sn2": {"isomer_shift_mm_per_s": 1.81, "quadrupole_splitting_mm_per_s": 0.63, "Vzz_1e21_V_per_m2": -6.71, "asymmetry": 0.89, "Vzz_axis": "towards a neighbouring Rh"}}, "mean_isomer_shift_mm_per_s": 1.79}, "ground_state": {"method": "r²SCAN", "program": "dft", "energy_above_hull_meV_per_atom": 46, "magnetic_order": "none"}, "notes_on_the_results": {"notes": ["By Löwdin's projections, Sn1's valence shell holds 1.42 s and 2.62 p electrons, of which the p orbital along the axis of Vzz holds 0.83 electrons, and the two across it 0.90 each on average; Sn2's valence shell holds 1.48 s and 2.71 p electrons, of which the p orbital along the axis of Vzz holds 0.93 electrons, and the two across it 0.89 each on average. These counts move charge from anions to cations, so they compare only between sites with like neighbours, and to about 0.03 electron. In our tests an imbalance of under 0.2 electron followed the gradient poorly. In a few test crystals an s electron was worth about +3.6 mm/s of shift, and a p electron −0.4.", "The remaining notes are on the crystal's structure and ground state.", "Another structure of this formula, one from Alexandria in space group Pnnm, lies 26 meV per atom below the crystal."]}, "run_times": {"this_property": ["r²SCAN single point with electric field gradients, 2 runs (8 atoms): 27 s (1,344 k-points) and 48 s (2,700 k-points) on 16 vCPUs (Intel Xeon).", "r²SCAN single point (8 atoms, 648 k-points): 60 s on 4 vCPUs (Intel Xeon).", "Together these used 24 vCPU-minutes."]}}